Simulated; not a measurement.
{"formula": "Li4NiPdO6", "space_group": "C2", "property": "spin–orbit splittings at the band edges", "method": {"name": "r²SCAN with spin–orbit coupling", "program": "dft", "known_error": "In our tests on 11 semiconductors with no atom heavier than tellurium, r²SCAN's split-off energies were typically 5% under the measured ones (in Carrier and Wei, arXiv:cond-mat/0403409), while its gaps are usually too narrow, and its spin splittings have had only one test against measurement (Sakano et al., arXiv:1205.3005)."}, "notes": ["The bands, and so the gap, were made self-consistent with spin–orbit coupling, with no atom moved.", "Coordinates of k are in the reciprocal axes of the conventional cell.", "The remaining notes are on the crystal's structure and ground state.", "In a compound of low-spin Fe, Co or Ni without moments, the gap in r²SCAN+U can be too wide as well as too narrow."], "caution": "Some of these results are doubtful; see the notes after them.", "structure": {"cell": {"a": 4.979, "b": 8.624, "c": 5, "beta": 109.42}, "sites": [["Li", "2a", 0, 0, 0], ["Li", "2a", 0, 0.3283, 0], ["Li", "2a", 0, 0.6749, 0], ["Li", "2b", 0, 0.1664, 0.5], ["Ni", "2b", 0, 0.8334, 0.5], ["Pd", "2b", 0, 0.5001, 0.5], ["O", "4c", 0.2248, 0.6754, 0.73], ["O", "4c", 0.2362, 0.8381, 0.2745], ["O", "4c", 0.2386, 0.9861, 0.7286]], "relaxed_in": "r²SCAN+U (U = 2.4 eV on Ni)", "starting_structure": "a calculated one from the Open Quantum Materials Database"}, "values": {"r²SCAN_gap_without_the_coupling_eV": 1.37, "r²SCAN_gap_with_the_coupling_eV": 1.36, "valence_top_at": "near k = (0.03, 0.97, 0.01)", "conduction_bottom_at": "near k = (0.13, 1, 0.4)", "valence_spin_splitting_meV": 9, "valence_spin_splitting_coefficient_α_eV_Å": 0.1, "conduction_spin_splitting_meV": 13}, "ground_state": {"method": "r²SCAN+U", "program": "dft", "energy_above_hull_meV_per_atom": 4, "magnetic_order": "none"}, "notes_on_the_results": {"notes": ["r²SCAN's gap with the coupling, 1.36 eV, is well under HSE06's with spin–orbit coupling, 2.71, which can make the spin splittings many times too large.", "Without the coupling, neither edge is a threefold level that lies clear of the other bands, so no split-off energy is given.", "Spins at the valence edge: the band's two branches lie 9.1 meV apart. The edge lies 0.051 Å⁻¹ from the zone-boundary point k = (0, 1, 0), where time reversal makes them meet, and 1.2 meV higher than the band there. Near that point they part by 2αk, with a linear coefficient α of 0.10 eV Å roughly along [2 0 1], 0.06 roughly along [0 0 1], and next to nothing at right angles to both. The spins turn the opposite way to k as k goes round the point, in Dresselhaus's pattern. Their component along any one axis makes up at most 73% of their squared length, with each direction of k weighted by its splitting squared. Rashba's pattern makes up 2% of the spins' squared length, with the same weights.", "Spins at the conduction edge: the band's two branches lie 13 meV apart. The edge lies 0.178 Å⁻¹ from the zone-boundary point k = (0, 1, 0.5), where time reversal makes them meet, and 19 meV lower than the band there. That is more than the splitting, so the edge has been moved by something else, and no linear coefficient describes it. Close to that point the band's branches part by 2αk, with α of 0.05 eV Å roughly along [3 0 −1] and next to nothing across it, which doesn't count as the edge's."]}, "run_times": {"this_property": ["r²SCAN single point, 2 runs (12 atoms): 14 s (100 k-points) and 32 s (448 k-points) on 4 vCPUs (Intel Xeon).", "r²SCAN single point with band energies (12 atoms, 100 k-points, bands at 194 k-points): 11 s on 16 vCPUs (Intel Xeon).", "r²SCAN single point with band energies, 3 runs (12 atoms, 100 k-points): from 14 s (bands at 11 k-points) to 23 s (bands at 76 k-points) on 4 vCPUs (Intel Xeon), summing to 55 s.", "r²SCAN+SOC single point with band energies (12 atoms, 100 k-points, with a search for the band edges over many further k-points): 36 s on 16 vCPUs (Intel Xeon).", "Together these used 19 vCPU-minutes."]}}